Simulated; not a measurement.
{"series": "Rh(C2H4)(acac)* → Rh(C2H4)* + acac* (acac is acetylacetonate, C5H7O2), on the clean faces of conductors", "what_changes": "the face", "about": "These values are gathered from the members' own records, and the series may have further members that aren't given here. A pair of members is compared in the methods that have both. The methods disagree on it if two put it in opposite orders, each by more than any stated margin, and it's otherwise too close to tell if one is within that margin. Signs are counted likewise. A percentage is null where the mean size is within the margin. Agreement between methods doesn't show that they're right.", "quantities": [{"quantity": "the reaction's energy, in eV", "methods_and_checks": ["Plane-wave PAW DFT. rev-vdW-DF2 made the structures and vibrations, from starts that learned potentials proposed, and r²SCAN+rVV10, optB88-vdW and RPBE are single points on those structures. optB88-vdW is close kin to rev-vdW-DF2, so their agreement shows little, and RPBE has no dispersion, so it binds large fragments too weakly. A star marks what is adsorbed. Each fragment is alone in its cell on a clean face, where a film that grows is crowded and rough. Energies are electronic, with no zero-point energy unless they say so. Against 9 binding energies of H, O and small molecules on Ru, Rh and Ir, derived from measurements, the mean absolute error was 0.33 eV (29% of the mean size) in rev-vdW-DF2, 0.49 (43%) in r²SCAN+rVV10, 0.33 (29%) in optB88-vdW and 0.29 (25%) in RPBE. In rev-vdW-DF2, all of them were too strong. RPBE's error is mostly that of NH₃ and two alkanes, which it binds too weakly or not at all. In rev-vdW-DF2, 7 differences between them of over 0.2 eV (0.61 on average) were 25% off, and 100% had the right sign. So rev-vdW-DF2 missed our pass mark (0.2 eV and 25%, with differences under 50% off and 85% right in sign). Trends between faces are barely tested. No measured case had a halogen, a precursor or a large ligand, or was on Mo or a compound. In all 26 whole reactions that were checked against tabulated enthalpies (of metal halides, carbonyls and RuO₄), all four methods put the way from the gaseous precursor to the film too far uphill, by a mean 1.6 to 1.9 eV a molecule (47% to 57% of the mean size). Their spread doesn't show this error, and how it's shared among the steps is unknown."], "members": [{"member": "Rh(100)", "rev-vdW-DF2": 0.17, "r²SCAN+rVV10": 0.22, "optB88-vdW": 0.16, "RPBE": -0.02}, {"member": "Rh(111)", "rev-vdW-DF2": 0.02, "r²SCAN+rVV10": 0.08, "optB88-vdW": 0.04, "RPBE": -0.2}, {"member": "Rh(211)", "rev-vdW-DF2": -0.33, "r²SCAN+rVV10": -0.29, "optB88-vdW": -0.34, "RPBE": -0.77}], "agreement": {"margin": 0.05, "all methods but RPBE": {"on_each_member's_sign": {"agree": 2, "disagree": 0, "too_close_to_tell": 1}, "on_each_pair's_order": {"agree": 3, "disagree": 0}}, "all methods": {"on_each_member's_sign": {"agree": 1, "disagree": 1, "too_close_to_tell": 1}, "on_each_pair's_order": {"agree": 3, "disagree": 0}}, "r²SCAN+rVV10 against rev-vdW-DF2": {"on_each_member's_sign": {"agree": 2, "disagree": 0, "too_close_to_tell": 1}, "on_each_pair's_order": {"agree": 3, "disagree": 0}, "mean_difference": 0.05, "mean_absolute_difference_as_percent_of_the_mean_size": 28.8, "mean_absolute_difference_in_changes_between_members_as_percent_of_their_mean_size": 4.0}, "optB88-vdW against rev-vdW-DF2": {"on_each_member's_sign": {"agree": 2, "disagree": 0, "too_close_to_tell": 1}, "on_each_pair's_order": {"agree": 3, "disagree": 0}, "mean_difference": 0.0, "mean_absolute_difference_as_percent_of_the_mean_size": 7.7, "mean_absolute_difference_in_changes_between_members_as_percent_of_their_mean_size": 6.0}, "RPBE against rev-vdW-DF2": {"on_each_member's_sign": {"agree": 1, "disagree": 0, "too_close_to_tell": 2}, "on_each_pair's_order": {"agree": 3, "disagree": 0}, "mean_difference": -0.283, "mean_absolute_difference_as_percent_of_the_mean_size": 163.5, "mean_absolute_difference_in_changes_between_members_as_percent_of_their_mean_size": 50.0}}}, {"quantity": "the barrier, as the rise from the reactants to the highest of them, the top and the products, in eV", "methods_and_checks": ["Plane-wave PAW DFT. rev-vdW-DF2 made the structures and vibrations, from starts that learned potentials proposed, and r²SCAN+rVV10, optB88-vdW and RPBE are single points on those structures. optB88-vdW is close kin to rev-vdW-DF2, so their agreement shows little, and RPBE has no dispersion, so it binds large fragments too weakly. A star marks what is adsorbed. Each fragment is alone in its cell on a clean face, where a film that grows is crowded and rough. Energies are electronic, with no zero-point energy unless they say so. Against 15 barriers of small molecules on Ru, Rh, Ir and NiAl, derived from measurements (three are those of functionals that match molecular beams, one of them RPBE), the mean absolute error was 0.41 eV (46% of the mean size) in rev-vdW-DF2, 0.50 (55%) in r²SCAN+rVV10, 0.35 (39%) in optB88-vdW and 0.16 (18%) in RPBE. On average rev-vdW-DF2 put the 7 from the gas 0.56 eV (77%) too low, the 5 splittings on the surface 0.29 eV (31%) too low and the 3 recombinations 0.28 eV (22%) too high. In rev-vdW-DF2, 29 differences between them of over 0.2 eV (0.87 on average) were 58% off, and 86% had the right sign. So rev-vdW-DF2 missed our pass mark (0.2 eV and 25%, with differences under 50% off and 85% right in sign). RPBE met it. Trends between faces are barely tested. No measured case had a halogen, a precursor or a large ligand, or was on Mo or a silicide. In all 26 whole reactions that were checked against tabulated enthalpies (of metal halides, carbonyls and RuO₄), all four methods put the way from the gaseous precursor to the film too far uphill, by a mean 1.6 to 1.9 eV a molecule (47% to 57% of the mean size). Their spread doesn't show this error, and how it's shared among the steps is unknown."], "members": [{"member": "Rh(100)", "rev-vdW-DF2": 0.47, "r²SCAN+rVV10": 0.44, "optB88-vdW": 0.46, "RPBE": 0.5}, {"member": "Rh(111)", "rev-vdW-DF2": 0.27, "r²SCAN+rVV10": 0.31, "optB88-vdW": 0.28, "RPBE": 0.1}, {"member": "Rh(211)", "rev-vdW-DF2": 0.31, "r²SCAN+rVV10": 0.33, "optB88-vdW": 0.32, "RPBE": 0.16}], "agreement": {"margin": 0.05, "all methods but RPBE": {"on_each_member's_sign": {"agree": 3, "disagree": 0}, "on_each_pair's_order": {"agree": 2, "disagree": 0, "too_close_to_tell": 1}}, "all methods": {"on_each_member's_sign": {"agree": 3, "disagree": 0}, "on_each_pair's_order": {"agree": 2, "disagree": 0, "too_close_to_tell": 1}}, "r²SCAN+rVV10 against rev-vdW-DF2": {"on_each_member's_sign": {"agree": 3, "disagree": 0}, "on_each_pair's_order": {"agree": 2, "disagree": 0, "too_close_to_tell": 1}, "mean_difference": 0.01, "mean_absolute_difference_as_percent_of_the_mean_size": 8.6, "mean_absolute_difference_in_changes_between_members_as_percent_of_their_mean_size": 35.0}, "optB88-vdW against rev-vdW-DF2": {"on_each_member's_sign": {"agree": 3, "disagree": 0}, "on_each_pair's_order": {"agree": 2, "disagree": 0, "too_close_to_tell": 1}, "mean_difference": 0.00333, "mean_absolute_difference_as_percent_of_the_mean_size": 2.9, "mean_absolute_difference_in_changes_between_members_as_percent_of_their_mean_size": 10.0}, "RPBE against rev-vdW-DF2": {"on_each_member's_sign": {"agree": 3, "disagree": 0}, "on_each_pair's_order": {"agree": 2, "disagree": 0, "too_close_to_tell": 1}, "mean_difference": -0.0967, "mean_absolute_difference_as_percent_of_the_mean_size": 33.3, "mean_absolute_difference_in_changes_between_members_as_percent_of_their_mean_size": 100.0}}}]}